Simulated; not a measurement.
{"formula": "BaSr2Ge3S9", "space_group": "P-1", "property": "refractive index and optical absorption", "method": {"name": "r²SCAN+rVV10 by independent particles, moved to HSE06's gap, without excitons, local fields, phonons or spin–orbit coupling", "program": "dft", "known_error": "In our tests on 54 crystals with direct gaps over 1.2 eV, it missed the refractive index measured below the gap by 3% on average, while Abbe numbers were about a quarter too high, and absorption near the edge was often only half the measured."}, "notes": ["The onsets share the error of HSE06's gap. In our tests on 150 semiconductors to which it gave 1 to 4 eV, HSE06 missed the measured gap by 0.3 eV on average, and was up to about 1 eV too narrow in ionic ones.", "The remaining notes are on the crystal's structure and ground state.", "The gap in r²SCAN+rVV10 is typically 20 to 30% too narrow, by our tests."], "values": {"refractive_index_at_long_wavelengths": 2.22, "electronic_permittivity": 4.95, "refractive_index_at_589_nm": 2.32, "refractive_index_at_589_nm_by_polarisation": {"at 34° from c": 2.29, "at 52° from a": 2.32, "at 38° from a": 2.35}, "birefringence_at_long_wavelengths": 0.042, "birefringence_at_589_nm": 0.052, "abbe_number": 17, "onset_of_direct_absorption_at_1_per_μm_eV": 3.68, "onset_above_band_gap_eV": 0.28, "onset_of_direct_absorption_at_10_per_μm_eV": 3.93, "direct_absorption_at_589_nm_per_μm": 0, "efficiency_of_an_ideal_solar_cell_0.5_μm_thick_by_direct_absorption_percent": 0.8}, "structure": {"cell": {"a": 8.425, "b": 8.426, "c": 11.909, "alpha": 91, "beta": 109.08, "gamma": 103.39}, "sites": [["Ba", "2i", 0.1503, 0.0808, 0.3532], ["Sr", "2i", 0.2269, 0.5753, 0.6932], ["Sr", "2i", 0.2451, 0.2477, 1.001], ["Ge", "2i", 0.2528, 0.7697, 0.0379], ["Ge", "2i", 0.2954, 0.5602, 0.3154], ["Ge", "2i", 0.3603, 0.0896, 0.6967], ["S", "2i", 0.0657, 0.8734, 0.9091], ["S", "2i", 0.1083, 0.6463, 0.1562], ["S", "2i", 0.1492, 0.456, 0.4277], ["S", "2i", 0.1852, 0.8766, 0.5787], ["S", "2i", 0.2001, 0.2311, 0.7416], ["S", "2i", 0.3677, 0.6089, 0.9654], ["S", "2i", 0.4002, 0.371, 0.2615], ["S", "2i", 0.4539, 0.995, 0.1462], ["S", "2i", 0.4818, 0.7965, 0.4151]], "relaxed_in": "r²SCAN+rVV10", "starting_structure": "a guess, made by putting other elements into another crystal's structure, and relaxing or resizing it with learned potentials"}, "ground_state": {"method": "r²SCAN+rVV10", "program": "dft", "energy_above_hull_meV_per_atom": 0, "magnetic_order": "none"}, "notes_on_the_results": {"notes": ["Every transition is moved up by 0.68 eV, which makes the least direct gap 3.41 eV, as in HSE06. The band gap in HSE06 is 3.39 eV, and without phonons nothing is absorbed between the two.", "The transition across r²SCAN+rVV10's least direct gap, at Γ, is weak: its Kane energy 2|p|²/m is 0.08 eV, as a mean over polarisations. The first transition at that point whose mean Kane energy is 1 eV or more lies 0.32 eV higher.", "Some polarisation reaches 1 per μm at 3.60 eV, and at 3.75 eV all of them do, a spread of 0.15 eV. The first polarisation lies at 38° from a and the last nearly perpendicular to the ab plane, 86° apart.", "Up to 10 eV, the mean ε₂, smoothed, has a peak of 8.4 at 6.8 eV."]}, "run_times": {"this_property": ["HSE06 single point with band energies (30 atoms, 12 k-points, bands at 11 k-points): 72 s on 32 vCPUs (AMD EPYC).", "r²SCAN+rVV10 single point with independent-particle optics, 2 runs (30 atoms, 24 k-points): 36 s (1 k-point for the optics, 91 empty bands) and 15 min (169 empty bands) on 16 vCPUs (AMD EPYC).", "Together these used 4.9 vCPU-hours."]}}